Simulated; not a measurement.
{"formula": "Sr6ScCr(BO3)6", "space_group": "R-3", "property": "magnetic ordering temperature, exchange couplings and magnons", "method": {"name": "r²SCAN+U (U = 1 eV on Cr) fit to collinear orders' energies, with a classical Monte Carlo", "program": "The DFT code and UppASD 6.0.2", "known_error": "On oxides and fluorides with a U it was mostly too low, and came within a quarter of the measured ordering temperature for 7 of 9 in our first test but only 1 of 11 in a second, where it gave 0.1 to 2 times the measured one, and it was far too high for a ferromagnetic iodide."}, "notes": ["These values belong to the calculated collinear order, which may well not be the real one, and another order would have others.", "The couplings are from the energies of collinear orders, with the relaxed crystal held. 6 runs were made, in cells of up to 64 atoms. The k-meshes have 12 to 27 points.", "The remaining notes are on the crystal's structure and ground state.", "In our tests on oxides, the gap in r²SCAN with a U missed measured ones by 0.5 eV on average, and was about as often too wide as too narrow.", "r²SCAN+U can choose the wrong magnetic order, or give one to a crystal that really has none."], "caution": "The crystal's structure or ground state is in some doubt; see the notes after the results.", "values": {"curie_temperature_K": null}, "structure": {"cell": {"a": 12.069, "c": 9.061}, "sites": [["Sr", "18f", 0.0409, 0.4722, 0.3053], ["Sc", "3a", 0, 0, 0], ["Cr", "3b", 0, 0, 0.5], ["B", "18f", 0.0559, 0.1887, 0.236], ["O", "18f", 0.0093, 0.2645, 0.1874], ["O", "18f", 0.0294, 0.8767, 0.1425], ["O", "18f", 0.0462, 0.1575, 0.3845]], "relaxed_in": "r²SCAN+U (U = 1 eV on Cr)", "starting_structure": "a calculated one from the Materials Cloud three-dimensional crystals database, as copied in the data set Massive Atomic Diversity"}, "ground_state": {"method": "r²SCAN+U", "program": "dft", "energy_above_hull_meV_per_atom": 0, "magnetic_order": "ferromagnetic", "kind_of_order_is_decided_in_this_method": false}, "notes_on_the_results": {"notes": ["They are fitted to E = −Σ J e·e over pairs of unit vectors, so a positive J favours parallel spins. There are 3 couplings, out to 9.2 Å, which take in those of longer bonds. They have as many terms as there are energies, so nothing tests the fit. The spins are Cr 3.0 μB, by the orders' net moments.", "No coupling reaches 0.01 meV, so its spins are as good as free, and there are no values.", "The remaining notes are on the crystal's structure and ground state.", "The magnetic order is undecided, since the lowest states are too close to rank with confidence. The spins lie 7.6 Å or more apart and hardly couple, so they would be paramagnetic at all but the lowest temperatures."]}, "run_times": {"this_property": ["r²SCAN+U single point, 6 runs (64 atoms, spin-polarised): from 22 s (3×3×3 k-mesh) to 2.0 min (12 k-points) on 16 vCPUs, summing to 7.0 min."]}}